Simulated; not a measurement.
{"formula": "LiTlSnS2", "space_group": "C2/m", "property": "spin–orbit splittings at the band edges", "method": {"name": "r²SCAN with spin–orbit coupling", "program": "dft", "known_error": "In our tests on 11 semiconductors with no atom heavier than tellurium, r²SCAN's split-off energies were typically 5% under the measured ones (in Carrier and Wei, arXiv:cond-mat/0403409), while its gaps are usually too narrow, and its spin splittings have had only one test against measurement (Sakano et al., arXiv:1205.3005)."}, "notes": ["The bands, and so the gap, were made self-consistent with spin–orbit coupling, with no atom moved.", "The crystal has an inversion, which with time reversal keeps every level twofold, so no band's spins are split.", "Coordinates of k are in the reciprocal axes of the conventional cell.", "The remaining notes are on the crystal's structure and ground state.", "Without spin–orbit coupling, a narrow gap in r²SCAN+rVV10 of a compound of Sb, Te, Hg or Tl can be too wide as well as too narrow.", "With spin–orbit coupling a gap in r²SCAN+rVV10 is usually too narrow, so it needn't be nearer the real one than the gap without."], "values": {"r²SCAN_gap_without_the_coupling_eV": 0.75, "r²SCAN_gap_with_the_coupling_eV": 0.58, "valence_top_at": "zone-boundary point k = (0, 0, 0.5)", "conduction_bottom_at": "near k = (1, 0.42, −0.5)", "valence_spin_splitting_meV": 0, "valence_spin_splitting_coefficient_α_eV_Å": 0, "conduction_spin_splitting_meV": 0, "conduction_spin_splitting_coefficient_α_eV_Å": 0}, "structure": {"cell": {"a": 14.47, "b": 3.909, "c": 8.91, "beta": 103.89}, "sites": [["Li", "4i", 0.2023, 0, 0.4094], ["Tl", "4i", 0.1375, 0, 0.7508], ["Sn", "4i", 0.4403, 0, 0.8145], ["S", "4i", 0.1649, 0, 0.1305], ["S", "4i", 0.3707, 0, 0.5232]], "relaxed_in": "r²SCAN+rVV10", "starting_structure": "a calculated one from the Alexandria database"}, "ground_state": {"method": "r²SCAN+rVV10", "program": "dft", "energy_above_hull_meV_per_atom": 59, "magnetic_order": "none"}, "notes_on_the_results": {"notes": ["Without the coupling, neither edge is a threefold level that lies clear of the other bands, so no split-off energy is given."]}, "run_times": {"this_property": ["r²SCAN single point, 2 runs (10 atoms): 4 s (36 k-points) and 11 s (200 k-points) on 4 vCPUs (Intel Xeon).", "r²SCAN single point with band energies (10 atoms, 96 k-points, bands at 139 k-points): 15 s on 16 vCPUs (Intel Xeon).", "r²SCAN single point with band energies, 2 runs (10 atoms, 96 k-points): 8 s (bands at 10 k-points) and 14 s (bands at 35 k-points) on 4 vCPUs (Intel Xeon).", "r²SCAN+SOC single point with band energies (10 atoms, 60 k-points, with a search for the band edges over many further k-points): 19 s on 16 vCPUs (Intel Xeon).", "Together these used 12 vCPU-minutes."]}}